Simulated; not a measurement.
{"material": "RhPb on ZnO(000-1)", "family": "contacts to zinc oxide and gallium oxide", "design": {"semiconductor": "ZnO", "face": "(000-1)", "contact": "RhPb"}, "name": "RhPb on ZnO(000-1)", "semiconductor": "ZnO", "semiconductor_face": "(000-1)", "contact": "RhPb", "contact_structure": "relaxed from COD 1537877", "contact_space_group": "P6/mmm", "spin": "none, so any magnetic order is left out", "terminating_element": null, "segregated_element": null, "method": "Periodic cells of alternating semiconductor and contact, each with two interfaces and its own orientation of the contact, which takes the strain. The learned potential PET-MAD chose each cell's endings and arrangement. Our DFT code then relaxed all but the semiconductor's middle in r²SCAN (PAW, 480 eV). A barrier joins r²SCAN's Fermi level to the bulk's HSE06 band edges through the electrostatic potential in that middle, with spin–orbit coupling in the valence edge. It is the named face's, and the interface energy is the mean of that face's and the opposite one's. The interface energy is against the bulk semiconductor and the strained contact, whose strain energy is the learned potential's, at the chemical potentials given, which are in the middle of any range that is left free, and against the pure element for any added atoms. That with no reservoir has each cell at the potentials that favour it least, of those that the two crystals allow. A relaxation has settled once its forces are under 0.12 eV/Å and the next step promises under 0.03 eV, or once they are under 0.35 eV/Å and two steps have gained under 0.03 eV.", "check_against_measurements": {"summary": "This method failed its comparison with measurements on such contacts. Against published electron barriers of 28 contacts on ZnO and β-Ga₂O₃, it was 0.57 eV off (root mean square), and 0.28 eV too low on average. The difference between two contacts was 0.75 eV off, which is worse than the 0.25 eV of predicting none, as it makes barriers vary with the metal far more than measured ones do. Compounds and interface energies are unchecked. That comparison came before the search was made to favour stoichiometric faces, and a rerun of most of its cases was still worse than predicting none. The calculated gaps of ZnO and β-Ga₂O₃ are only 2.50 and 4.19 eV, against a measured 3.35 (as quoted in Allen's thesis, University of Canterbury, 2008) and 4.88 (as quoted by Mock et al., Physical Review B 96, 245205, 2017), so hole barriers are probably too low. So these values are this method's, and aren't known to be a real contact's.", "properties": {}}, "notes": ["with one cell, the barrier is that of the arrangement found, and another search could give a different one", "on this polar face the barrier is rough, as the potential's slope in the semiconductor's middle is followed in a straight line to the face", "every interface is clean and at 0 K; the search lets the outer 3 to 4 Å of each crystal mix, which for a reactive metal can take up most or all of the contact, as that may be only 11 Å thick", "the search is short and can miss the lowest arrangement, and the barriers have no image lowering or band bending", "the k-mesh is shifted to leave out the zone's centre, so states at a band's very edge aren't sampled; a negative barrier means that the Fermi level lies in the band, and its size is rough", "VASP supplied the band edges' small steps from the k-mesh to the true extrema, and the spin–orbit shift", "in choosing the cells, any more or less O than a stoichiometric face has was priced at whichever end of the semiconductor's range of chemical potentials favours it least", "the search could add or remove outer atoms, so the element that meets the contact needn't be the one that usually ends this face"], "caution": "Some of these results are doubtful; see the notes after them.", "electron_barrier_eV": 0.16, "hole_barrier_eV": 2.34, "hse06_band_gap_eV": 2.5, "interface_energy_J_per_m2": 0.95, "interface_energy_with_no_reservoir_J_per_m2": 1.08, "values_are": "means over the cells", "cells_without_a_result": 0, "barrier_standard_error_eV": 0.27, "barrier_standard_error_is": "from the 0.27 eV by which such a contact's cells usually scatter", "chemical_potentials_against_the_elements_eV": {"Zn": -1.64, "O": -1.64, "Rh": -0.15, "Pb": -0.15}, "cells": [{"contact_face": "(0001)", "contact_strains_percent": [-1.7, -1.7], "area_angstrom2": 27.3, "formula": "O27Pb12Rh9Zn27", "electron_barrier_eV": 0.16, "hole_barrier_eV": 2.34, "interface_energy_J_per_m2": 0.95, "rough_electron_barrier_at_the_opposite_face_eV": -0.54, "k_mesh": [6, 6, 1], "largest_force_eV_per_angstrom": 0.104, "relaxation_settled": true, "thickest_mixed_layer_angstrom": 0.0, "contact_atoms": 21, "contact_atoms_over_3.6_angstrom_from_the_semiconductors": 18, "structure_from_the_learned_potential": {"lattice_angstrom": [[4.858, 2.805, 0.0], [-4.858, 2.805, 0.0], [-1.644, -0.962, 41.572]], "species": ["Pb", "Rh", "Rh", "Rh", "Pb", "Pb", "Zn", "Zn", "O", "O", "O", "Zn", "Zn", "Zn", "Zn", "O", "O", "O", "Zn", "Zn", "Zn", "O", "O", "O", "Zn", "Zn", "Zn", "O", "O", "O", "Zn", "Zn", "Zn", "O", "O", "O", "Zn", "Zn", "Zn", "O", "O", "O", "Zn", "Zn", "Zn", "O", "O", "O", "Zn", "Zn", "Zn", "O", "O", "O", "Zn", "Zn", "Zn", "O", "O", "O", "Pb", "Pb", "Pb", "Rh", "Rh", "Rh", "Pb", "Pb", "Pb", "Rh", "Rh", "Rh", "Pb", "Pb", "Pb"], "cartesian_positions_angstrom": [[0.028, 5.616, -15.747], [-2.425, 4.202, -15.762], [0.026, 2.838, -15.762], [2.479, 4.201, -15.76], [1.648, 2.812, -13.525], [-1.592, 2.812, -13.525], [1.62, 2.817, -10.8], [-1.62, 2.817, -10.801], [-3.22, 3.763, -10.118], [0.001, 3.73, -10.12], [3.221, 3.763, -10.118], [0.0, 5.622, -10.443], [-1.639, 0.954, -8.087], [1.641, 0.954, -8.087], [0.001, 3.723, -8.088], [0.001, 0.007, -7.562], [-1.618, 2.812, -7.506], [1.62, 2.812, -7.506], [-1.619, 2.808, -5.498], [0.0, 0.003, -5.534], [1.619, 2.808, -5.498], [1.613, 0.935, -4.929], [-1.613, 0.935, -4.929], [0.0, 3.751, -4.929], [1.619, 0.935, -2.929], [-1.619, 0.935, -2.929], [0.0, 3.74, -2.929], [-1.619, 2.805, -2.296], [0.0, 0.0, -2.296], [1.619, 2.805, -2.296], [-1.619, 2.805, -0.316], [0.0, 0.0, -0.316], [1.619, 2.805, -0.316], [1.619, 0.935, 0.316], [-1.619, 0.935, 0.316], [0.0, 3.74, 0.316], [1.619, 0.935, 2.296], [-1.619, 0.935, 2.296], [0.0, 3.74, 2.296], [-1.619, 2.805, 2.929], [0.0, 0.0, 2.929], [1.619, 2.805, 2.929], [-1.621, 2.797, 4.899], [0.002, -0.003, 4.899], [1.615, 2.802, 4.899], [1.622, 0.933, 5.54], [-1.62, 0.927, 5.54], [-0.004, 3.738, 5.54], [-3.222, 3.742, 7.507], [3.238, 3.711, 7.506], [-0.019, 3.742, 7.506], [1.597, 2.81, 8.153], [-4.838, 2.809, 8.154], [-1.62, 2.773, 8.153], [1.502, 2.862, 10.109], [-1.619, 2.657, 10.109], [-4.741, 2.861, 10.111], [3.238, 3.603, 10.791], [-0.109, 3.791, 10.791], [-3.13, 3.792, 10.792], [3.238, 1.857, 12.396], [0.007, 1.855, 14.465], [1.626, 4.664, 14.466], [0.827, 3.25, 16.771], [-4.058, 3.25, 16.772], [-1.615, 1.871, 16.772], [-1.615, 4.66, 16.67], [0.005, 1.853, 19.026], [1.624, 4.658, 19.025], [-4.05, 3.253, 21.282], [-1.616, 1.858, 21.283], [0.817, 3.252, 21.284], [-1.617, 4.656, 21.304], [0.004, 1.85, 23.542], [1.622, 4.655, 23.542]]}, "structure_relaxed_in_r2scan": {"lattice_angstrom": [[4.858, 2.805, 0.0], [-4.858, 2.805, 0.0], [-1.636, -0.964, 41.559]], "species": ["Pb", "Rh", "Rh", "Rh", "Pb", "Pb", "Zn", "Zn", "O", "O", "O", "Zn", "Zn", "Zn", "Zn", "O", "O", "O", "Zn", "Zn", "Zn", "O", "O", "O", "Zn", "Zn", "Zn", "O", "O", "O", "Zn", "Zn", "Zn", "O", "O", "O", "Zn", "Zn", "Zn", "O", "O", "O", "Zn", "Zn", "Zn", "O", "O", "O", "Zn", "Zn", "Zn", "O", "O", "O", "Zn", "Zn", "Zn", "O", "O", "O", "Pb", "Pb", "Pb", "Rh", "Rh", "Rh", "Pb", "Pb", "Pb", "Rh", "Rh", "Rh", "Pb", "Pb", "Pb"], "cartesian_positions_angstrom": [[0.021, 5.62, -15.771], [-2.525, 4.151, -15.788], [0.02, 2.949, -15.787], [2.566, 4.151, -15.788], [1.641, 2.814, -13.552], [-1.601, 2.814, -13.552], [1.625, 2.81, -10.853], [-1.616, 2.809, -10.853], [-3.212, 3.757, -10.123], [0.005, 3.718, -10.125], [3.22, 3.758, -10.122], [0.004, 5.614, -10.403], [-1.646, 0.958, -8.111], [1.652, 0.958, -8.112], [0.003, 3.71, -8.113], [0.003, 0.005, -7.569], [-1.616, 2.811, -7.495], [1.622, 2.81, -7.495], [-1.618, 2.807, -5.504], [0.001, 0.002, -5.555], [1.62, 2.807, -5.504], [1.612, 0.932, -4.917], [-1.61, 0.932, -4.918], [0.001, 3.751, -4.917], [1.619, 0.935, -2.929], [-1.619, 0.935, -2.929], [0.0, 3.74, -2.929], [-1.619, 2.805, -2.296], [0.0, 0.0, -2.296], [1.619, 2.805, -2.296], [-1.619, 2.805, -0.316], [0.0, 0.0, -0.316], [1.619, 2.805, -0.316], [1.619, 0.935, 0.316], [-1.619, 0.935, 0.316], [0.0, 3.74, 0.316], [1.619, 0.935, 2.296], [-1.619, 0.935, 2.296], [0.0, 3.74, 2.296], [-1.619, 2.805, 2.929], [0.0, 0.0, 2.929], [1.619, 2.805, 2.929], [-1.619, 2.797, 4.906], [0.003, -0.002, 4.906], [1.616, 2.803, 4.906], [1.623, 0.934, 5.539], [-1.619, 0.927, 5.538], [-0.004, 3.739, 5.539], [-3.219, 3.745, 7.514], [3.239, 3.711, 7.514], [-0.02, 3.745, 7.514], [1.597, 2.812, 8.148], [-4.836, 2.812, 8.148], [-1.619, 2.773, 8.147], [1.499, 2.867, 10.117], [-1.619, 2.658, 10.116], [-4.738, 2.867, 10.117], [3.239, 3.601, 10.77], [-0.114, 3.798, 10.769], [-3.124, 3.798, 10.77], [3.239, 1.86, 12.416], [-0.001, 1.855, 14.445], [1.627, 4.66, 14.445], [0.9, 3.207, 16.763], [-4.131, 3.207, 16.764], [-1.615, 1.955, 16.762], [-1.616, 4.66, 16.682], [0.002, 1.853, 19.005], [1.625, 4.658, 19.005], [-4.098, 3.224, 21.257], [-1.616, 1.912, 21.263], [0.865, 3.224, 21.257], [-1.616, 4.657, 21.275], [0.004, 1.851, 23.528], [1.622, 4.656, 23.528]]}}], "notes_on_the_results": {"notes": ["at electron barriers under 0.37 eV the Fermi level is inside r²SCAN's own conduction band, whose electrons may hold the barrier up", "the search could add or remove atoms at the chemical potentials given, as if from a reservoir, and the interface energy includes what that gained; had the two crystals been their only source, with pure elements left over, the same cells would give 1.08 J/m², or less if those elements reacted in turn"]}, "run_times": ["structure search with the learned potential PET-MAD (75 atoms): 243 s on 16 vCPUs (AMD EPYC).", "r²SCAN relaxation in our DFT code (75 atoms): 218 s on 16 vCPUs (Intel Xeon).", "r²SCAN single point in our DFT code (75 atoms): 232 s on 16 vCPUs (Intel Xeon)."]}